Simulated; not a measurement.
{"step": "NiO(tmeda)* → Ni(tmeda)* + O*", "abbreviations": {"tmeda": "tetramethylethylenediamine, C6H16N2"}, "face": "Ni(111)", "about": "Part of a network of reactions for the thermal atomic layer deposition of Ni on itself. The slab was cut from the crystal at rev-vdW-DF2's lattice (a = 3.497 Å), and is 6.1 Å thick, with its lowest 50% of atoms held. It's a magnet in rev-vdW-DF2, with up to 0.7 μB on an atom, and the learned potentials that proposed its structures take no spin. In rev-vdW-DF2's tests of this slab with Cl, CO and an adatom, a finer k-mesh than the energies' moved an energy of adsorption by up to 0.01 eV (0.8%), a wider cell (where the site was the same) by 0.007 eV (0.4%), and more held layers by 0.01 eV (0.6%), where the percentages are of those energies' mean size. r²SCAN+rVV10 makes the clean slab a stronger magnet than rev-vdW-DF2 does (0.81 μB an atom against 0.65), and can stand apart on it: counted from CH₄ and H₂, it puts a C atom 0.48 eV higher, against at most 0.13 on the pure metals without spin.", "method": "Plane-wave PAW DFT in our DFT code. rev-vdW-DF2 made the structures and vibrations, from starts that learned potentials proposed, and r²SCAN+rVV10, optB88-vdW and RPBE are single points on those structures. optB88-vdW is close kin to rev-vdW-DF2, so their agreement shows little, and RPBE has no dispersion, so it binds large fragments too weakly. A star marks what is adsorbed. Each fragment is alone in its cell on a clean face, where a film that grows is crowded and rough. Energies are electronic, with no zero-point energy unless they say so. The slab is Ni100, with its lowest 50 atoms held, in a cell of 1.32 nm² by 25 Å, with a dipole correction. Its k-mesh is 2×2 shifted for structures and 2×2 shifted for energies, which are extrapolated from a Gaussian smearing of 0.2 eV. Each energy had a search for lower electronic states. rev-vdW-DF2's also tested for a magnet, and the other methods have spin only where it found one. Wavenumbers are with the slab held still, so by the reduced mass the stretch of a bond to one of its atoms is too low, by up to about half where that atom is much the lighter. Reactants and products are each at their lowest found, and apart, from runs that aren't among those timed here. Atoms count as bonded within 1.22 times the sum of their covalent radii plus 0.1 Å, and hollows of different stacking aren't told apart.", "search": "The learned potential PET-MAD began 18 scans and 40 guesses with the bonds half made, and refined the lowest. Another learned potential climbed from 32 copies of the lowest tops. DFT tried 2 of the lowest paths, and a lower one may exist. Moves between sites and conformers are taken to be faster than the step. One calculator jumped between all these structures, which is the likely cause of any warning on its trajectory's energy.", "known_errors": ["Against 15 barriers of small molecules on Ru, Rh, Ir and NiAl, derived from measurements (three are those of functionals that match molecular beams, one of them RPBE), the mean absolute error was 0.41 eV (46% of the mean size) in rev-vdW-DF2, 0.50 (55%) in r²SCAN+rVV10, 0.35 (39%) in optB88-vdW and 0.16 (18%) in RPBE. On average rev-vdW-DF2 put the 7 from the gas 0.56 eV (77%) too low, the 5 splittings on the surface 0.29 eV (31%) too low and the 3 recombinations 0.28 eV (22%) too high. In rev-vdW-DF2, 29 differences between them of over 0.2 eV (0.87 on average) were 58% off, and 86% had the right sign. So rev-vdW-DF2 missed our pass mark (0.2 eV and 25%, with differences under 50% off and 85% right in sign). RPBE met it. Trends between faces are barely tested. No measured case had a halogen, a precursor or a large ligand, or was on Mo or a silicide.", "In all 26 whole reactions that were checked against tabulated enthalpies (of metal halides, carbonyls and RuO₄), all four methods put the way from the gaseous precursor to the film too far uphill, by a mean 1.6 to 1.9 eV a molecule (47% to 57% of the mean size). Their spread doesn't show this error, and how it's shared among the steps is unknown.", "A random 162 steps were searched again on PET-MAD alone, about three times as hard and from another seed. In rev-vdW-DF2 its top was over 0.1 eV lower (about 14% of a typical barrier) in 24, and that much higher in 11. Only 10 of the lower ones were converged saddles that lead to the products, and those were at most 0.5 eV lower.", "As a test of the program alone, VASP made r²SCAN+rVV10 single points on the same structures for 1099 steps of smaller fragments without spin. Its barriers differed from our DFT code's by a mean 0.004 eV (0.6% of their mean size), and by at most 0.03."], "outcome": "The top is a saddle that was converged on DFT's forces, with a negative curvature along its mode. DFT relaxations from its two sides gave the structures before and after it. Those could stop at 0.05 eV/Å, so either may be a shelf and no true minimum.", "top_above_the_reactants_eV": {"rev-vdW-DF2": 0.07, "r²SCAN+rVV10": -0.1, "optB88-vdW": 0.05, "RPBE": 0.02, "range": "0.17 eV, of values near zero (0.17 eV without RPBE)"}, "reaction_energy_eV": {"rev-vdW-DF2": 0.05, "r²SCAN+rVV10": 0.1, "optB88-vdW": 0.03, "RPBE": -0.07, "range": "0.17 eV, of values near zero (0.07 eV without RPBE)", "signs": "differ, but only by RPBE's"}, "rates": {"about": "By transition-state theory, at kT/h over the highest in free energy of the top and the two sides, with no tunnelling, diffusion or count of equivalent paths. Where two fragments meet, a constant is per site, and is to be multiplied by both coverages. The adsorbate's atoms vibrate harmonically on a rigid slab, with imaginary modes and those under 50 cm⁻¹ raised to that, which understates the entropy of what is loosely bound.", "°C": [200, 300, 400], "forward": {"rev-vdW-DF2_zero_point_change_to_the_top_eV": -0.03, "rev-vdW-DF2_prefactor_over_the_top_at_300_°C_per_s": "4.0e+12", "log10_rate_constant_per_s": {"rev-vdW-DF2": [12.2, 12.3, 12.4], "r²SCAN+rVV10": [12.7, 12.9, 13.1], "optB88-vdW": [12.4, 12.4, 12.5], "RPBE": [12.6, 12.7, 12.7], "range": [0.5, 0.6, 0.7], "range_without_RPBE": [0.5, 0.6, 0.7]}}, "backward": {"rev-vdW-DF2_zero_point_change_to_the_top_eV": 0.01, "rev-vdW-DF2_prefactor_over_the_top_at_300_°C_per_s": "1.6e+12", "log10_rate_constant_per_s": {"rev-vdW-DF2": [12.0, 12.0, 12.1], "r²SCAN+rVV10": [13.0, 13.1, 13.1], "optB88-vdW": [11.9, 12.0, 12.0], "RPBE": [11.2, 11.4, 11.5], "range": [1.8, 1.7, 1.6], "range_without_RPBE": [1.1, 1.1, 1.1]}}}, "in_rev-vdW-DF2": {"apart": {"NiO(tmeda)*": "Ni to 3 Ni; O to 3 Ni", "Ni(tmeda)*": "Ni to 3 Ni", "O*": "O to 3 Ni"}, "along_the_path": {"before": {"eV_against_the_top_on_the_structures_mesh": -0.01, "parting_Ni1–O26_Å": 2.03, "bonded": "Ni to 3 Ni; O to 3 Ni"}, "top": {"eV_against_the_top_on_the_structures_mesh": 0.0, "parting_Ni1–O26_Å": 2.33, "bonded": "Ni to 3 Ni; O to 3 Ni"}, "after": {"eV_against_the_top_on_the_structures_mesh": -0.18, "parting_Ni1–O26_Å": 3.83, "bonded": "Ni to 3 Ni; O to 3 Ni"}}, "at_the_top": {"bonds_to_the_slab_Å": {"Ni1–Ni(s)": [2.36, 2.37, 2.48], "O26–Ni(s)": [1.86, 1.87, 1.89]}, "own_bonds_Å": {"Ni1–N6": 2.11, "C2–N6": 1.48, "N6–C7": 1.48, "N6–C11": 1.48, "C11–C14": 1.51, "Ni1–N17": 2.07, "C14–N17": 1.48, "N17–C18": 1.48, "N17–C22": 1.48}, "bader_charge_e": -0.26, "bader_charges_e": {"Ni1": 0.48, "C2": 0.29, "N6": -0.94, "C7": 0.29, "C11": 0.31, "C14": 0.31, "N17": -0.94, "C18": 0.29, "C22": 0.29, "O26": -0.92}, "work_function_eV": {"clean": 5.34, "with_it": 3.6}, "d_band_centre_of_the_bonded_atoms_when_clean_eV": -1.46, "moment_of_the_cell_μB": {"clean": 64.57, "with_it": 64.87}, "largest_move_of_a_slab_atom_Å": 0.12, "wavenumbers_cm-1": "16 53 54 71 79 105 114 172 195 202 214 239 258 266 283 288 291 292 367 374 388 432 439 451 456 474 581 758 786 923 934 983 991 999 1026 1046 1076 1079 1105 1141 1166 1194 1218 1221 1265 1265 1332 1365 1383 1386 1408 1413 1415 1418 1421 1424 1434 1435 1438 1442 1451 1453 2872 2879 2883 2887 2889 2900 2945 2958 2979 2981 2985 2999 3018 3022 3033 3043", "structure_Å": "Ni1 0.00 0.00 1.92; C2 1.01 -2.21 3.58; H3 1.56 -2.61 4.45; H4 1.37 -2.71 2.67; H5 -0.06 -2.41 3.67; N6 1.26 -0.75 3.44; C7 2.71 -0.54 3.26; H8 3.06 -1.11 2.39; H9 3.27 -0.87 4.15; H10 2.91 0.53 3.07; C11 0.82 -0.03 4.65; H12 1.32 0.96 4.65; H13 1.15 -0.56 5.57; C14 -0.68 0.15 4.66; H15 -1.01 0.69 5.56; H16 -1.18 -0.84 4.67; N17 -1.13 0.86 3.43; C18 -0.85 2.31 3.53; H19 0.23 2.49 3.60; H20 -1.21 2.80 2.62; H21 -1.36 2.74 4.41; C22 -2.59 0.66 3.28; H23 -3.12 1.02 4.19; H24 -2.94 1.23 2.41; H25 -2.81 -0.40 3.11; O26 -1.01 -1.98 1.24; Ni(s) 0.24 -1.35 0.01; Ni(s) -1.06 0.86 -0.01; Ni(s) 1.42 0.81 0.06; Ni(s) -1.05 -3.50 0.12; Ni(s) -2.32 -1.31 0.09"}}, "notes": ["Whatever has over nine atoms other than H is in a wider cell than the rest. Each energy is taken against its own cell's clean slab.", "In r²SCAN+rVV10 the top lies below the reactants or the products, so the barrier is only the rise to the higher of those."], "doubts": ["Some of these results are doubtful; see the notes after them."], "notes_on_the_results": {"doubts": ["On a rigid slab the saddle has no imaginary mode, so its lowest one is left out of the rates."]}, "run_times": ["a search for a fragment's poses with the learned potential PET-MAD (126 atoms): 1,388 s on 16 vCPUs (AMD EPYC).", "a search for a step's saddles with the learned potential PET-MAD (126 atoms): 1,161 s on 16 vCPUs (Intel Xeon).", "rev-vdW-DF2 search for a saddle and its ends in our DFT code, with the learned potential PET-MAD choosing the steps, 2 runs (126 atoms): 773 to 12,142 s each on 16 vCPUs (AMD EPYC).", "rev-vdW-DF2 relaxation of a slab in our DFT code (100 atoms): 535 s on 16 vCPUs (Intel Xeon).", "rev-vdW-DF2 single point on a slab in our DFT code, with a search for lower electronic states, 3 runs (100 to 126 atoms): 339 to 577 s each on 16 vCPUs (AMD EPYC, Intel Xeon).", "r²SCAN+rVV10 single point on a slab in our DFT code, with a search for lower electronic states, 2 runs (100 to 126 atoms): 732 to 854 s each on 16 vCPUs (AMD EPYC, Intel Xeon).", "optB88-vdW single point on a slab in our DFT code, with a search for lower electronic states, 2 runs (100 to 126 atoms): 452 to 526 s each on 16 vCPUs (AMD EPYC, Intel Xeon).", "RPBE single point on a slab in our DFT code, with a search for lower electronic states, 2 runs (100 to 126 atoms): 237 to 389 s each on 16 vCPUs (AMD EPYC, Intel Xeon).", "searches for saddles and their ends with a learned potential, and not DFT (126 atoms): 17 s on one shared H100.", "rev-vdW-DF2 force constants of an adsorbate by finite differences in our DFT code, 5 runs (126 atoms): 2,287 to 4,587 s each on 16 vCPUs (Intel Xeon)."]}